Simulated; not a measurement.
{"formula": "Ga2AsP", "space_group": "P-4m2", "property": "point defect", "of": {"defect": "Ga vacancy"}, "method": {"name": "HSE06 supercell at one k-point, with the atoms held where r²SCAN left them after a search in PBEsol, and corrected for its size", "program": "VASP 6.6.1, with our DFT code for the band gap and the permittivities, and pydefect 0.10.1 for the correction", "known_error": "This sort of defect wasn't checked systematically, but donors' levels deeper than 0.1 eV were 0.3 eV from measured ones on average, and anion vacancies' 0.5 eV."}, "notes": ["At a charge of −1 or above, the vacancy's holes can bond the anions around it in many ways. So further starting structures brought those anions together, or moved one towards the empty site. The most promising new structures, if any, were also relaxed in r²SCAN, and count where it finds them clearly lower. A still lower one isn't ruled out.", "The remaining notes are on the crystal's structure and ground state.", "The gap in r²SCAN is typically 20 to 30% too narrow, by our tests."], "caution": "Some of these results are doubtful; see the notes after them.", "structure": {"cell": {"a": 3.929, "c": 5.559}, "sites": [["Ga", "2g", 0, 0.5, 0.2585], ["As", "1a", 0, 0, 0], ["P", "1c", 0.5, 0.5, 0.5]], "relaxed_in": "r²SCAN", "starting_structure": "an ordered model of a disordered alloy, made by putting other elements into a structure from the Materials Project or the Crystallography Open Database and relaxing it with the learned potential PET-OMat"}, "values": {"host_band_gap_eV": 1.89, "stable_charges": null, "transition_levels": [{"charges": "+1/-2", "above_valence_band_eV": null, "below_conduction_band_eV": null}, {"charges": "-2/-3", "above_valence_band_eV": 1.2, "below_conduction_band_eV": 0.69}]}, "ground_state": {"method": "r²SCAN", "program": "our DFT code", "energy_above_hull_meV_per_atom": 8, "magnetic_order": "none"}, "notes_on_the_results": {"notes": ["Charges from +1 to −3 were calculated, in a supercell of 48 atoms whose images lie 10.4 Å apart. There, at one mean-value k-point, away from Γ, VASP relaxed 29 defect structures with PBEsol, and then, with r²SCAN, the best at each charge that the defect held. A relaxation stops, often at its first step in the second functional, once it is predicted to gain under 4 meV more in the first or 8 meV in the second, and that gain is counted. One that runs out of steps may have up to 50 meV left. The size correction (after Kumagai and Oba) uses a static permittivity of 12.3.", "VASP then ran HSE06 on five of the defect's structures and on the perfect cell, with the atoms held. Those are the states that were stable in r²SCAN or might become so, and the hybrid hasn't tested any other charge. The valence-band top is the perfect cell's highest level, moved by r²SCAN's step from its k-point to the true top, and the gap of 1.9 eV is HSE06's by our DFT code.", "The study in r²SCAN has these doubts. The closed shell at a charge of −1 came out unstable beside a stable open one, from whose structure it wasn't started. So a lower form or spin of it may have been missed, and its energy and levels aren't settled. That charge may be the lowest in mid-gap, so the energy there isn't settled. The hybrid ran only on its structures, so a level beside a charge of −1 isn't settled here either.", "A hybrid can put a charge's structures and spins in another order than r²SCAN does, and tends to favour bonds between anions. So any other one that r²SCAN had relaxed was to be repeated too, if by r²SCAN's differences of energy it would come within 0.2 eV of being stable in HSE06, or within 0.8 eV where it has more such bonds than r²SCAN's choice. That added one run, at a charge of 0. For the charge of 0, a state with three more such bonds and one unpaired electron lies 0.22 eV below the first one that HSE06 ran, and takes its place. r²SCAN had put it about as low as its own choice.", "As the Fermi level rises through the gap, the defect's charge seems to go from +1 to −2, then −3. (+1/−2) isn't settled, and came out 0.80 eV above the valence-band top and 1.10 eV below the conduction-band bottom. It takes more than one electron at once (negative U), and there the charge 0 lies 0.38 eV higher and −1 lies 0.19 eV higher. (−2/−3) lies 1.20 eV above the valence-band top and 0.69 eV below the conduction-band bottom.", "Counting from the valence-band top, the study from r²SCAN's energies, in the same gap, has (+1/−2) at 0.64 eV; (−2/−3) at 1.15 eV. Not all of that study's levels are settled.", "At a charge of −3, its 2 nearest P (at first 2.38 Å away) move about 0.15 Å inwards, and its 2 nearest As (at first 2.43 Å away) move about 0.25 Å inwards. At a charge of −2, with one unpaired electron and 63% of the atoms' spin on two As, its 2 nearest P (at first 2.38 Å away) move about 0.15 Å inwards, and its 2 nearest As (at first 2.43 Å away) move about 0.2 Å inwards. At a charge of +1, one As atom nearby moves 2.3 Å, into the empty site, and then has 2 P at 2.39 Å and 1 As at 2.50 Å.", "No charge more positive than +1 was calculated, though one was stable low in the gap for most such vacancies that we took further, so a level may be missing. At a charge of +1 it has in effect become As on Ga's site beside a vacancy of As. No barrier to that change was calculated, so a plain vacancy may persist, with other levels. Only the nearest neighbours are listed, so longer bonds may be left out.", "Another form of this crystal is 4 meV per atom lower, so this one may be unstable to a distortion that this supercell can't hold."]}, "run_times": {"this_property": ["Our DFT code, r²SCAN single point (4 atoms, 96 k-points): 5 s on 4 vCPUs (AMD EPYC).", "Our DFT code, HSE06 single point with band energies (4 atoms, 108 k-points, bands at 1 k-point): 13 s on 16 vCPUs (AMD EPYC).", "Our DFT code, r²SCAN single point with band energies (4 atoms, 216 k-points, bands at 4 k-points): 7 s on 4 vCPUs (AMD EPYC).", "Our DFT code, r²SCAN DFPT Γ-point phonons, permittivity and Born charges with their ground state (4 atoms, 245 k-points, 1,183-point k-mesh for the density and further k-points of its own for the field's response): 41 s on 4 vCPUs (AMD EPYC).", "pydefect, finite-size charge corrections, 35 runs: 2 s each on 4 vCPUs, summing to 70 s.", "Its runs, timed or not, include those on the perfect crystal, and the semilocal search for the defect's structures."]}}